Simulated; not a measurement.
{"formula": "MgIrPtAl", "space_group": "F-43m", "property": "Mössbauer parameters", "of": {"nucleus": "193Ir"}, "method": {"name": "r²SCAN", "program": "dft", "known_error": "In our tests its isomer shifts missed 7 measured ones by 0.12 mm/s on average, of a range of 2.5, but none was in an alloy."}, "notes": ["The parameters are for atoms at rest. They are calculated with harder PAW data than usual. Velocities are for the γ ray of 73 keV.", "The isomer shift is against Ir metal, from the density at the nucleus by a straight line that is fitted to the measured shifts of 7 sites. So few sites make the known error itself unsure, and five of them are complex ions, which we calculated in salts of our own choice.", "The values leave out spin–orbit coupling."], "structure": {"cell": {"a": 6.106}, "sites": [["Mg", "4a", 0, 0, 0], ["Ir", "4c", 0.25, 0.25, 0.25], ["Pt", "4d", 0.75, 0.75, 0.75], ["Al", "4b", 0.5, 0.5, 0.5]], "relaxed_in": "r²SCAN", "starting_structure": "a calculated one from the Alexandria database"}, "values": {"sites": {"Ir": {"isomer_shift_mm_per_s": -0.48, "quadrupole_splitting_mm_per_s": 0}}}, "ground_state": {"method": "r²SCAN", "program": "dft", "energy_above_hull_meV_per_atom": 102, "magnetic_order": "none"}, "notes_on_the_results": {"notes": ["By Löwdin's projections, Ir's d orbitals hold 8.42 electrons. These counts move charge from anions to cations, so they compare only between sites with like neighbours, and to about 0.03 electron."]}, "run_times": {"this_property": ["r²SCAN single point with electric field gradients, 2 runs (4 atoms, 800 eV cutoff): 39 s (19×19×19 k-mesh) and 80 s (26×26×26 k-mesh) on 4 vCPUs (AMD EPYC).", "r²SCAN single point (4 atoms, 16×16×16 k-mesh): 12 s on 4 vCPUs (AMD EPYC).", "Together these used 8.7 vCPU-minutes."]}}